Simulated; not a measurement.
{"formula": "Sr2RhIrAl4", "space_group": "Amm2", "property": "optical response and colour of a metal", "method": {"name": "r²SCAN", "program": "dft", "known_error": "In our tests on 21 metals, its reflectance near 633 nm missed the measured one by 4 percentage points in the median, but by 19 to 28 in copper, TiN and AuAl₂, and in an earlier test by 38 in VN."}, "notes": ["The spectrum is that of independent particles, without local fields or spin–orbit coupling. The free electrons' damping isn't calculated, but taken as 0.1 eV. The transitions between bands are smeared by 0.1 eV, and their lifetimes, which would smooth peaks and dips, are left out.", "A reflectance is a flat surface's at normal incidence, and the colour is that of its mirror reflection in daylight. They and ε are means over polarisations. The film is free-standing and has that mean ε, and the sunlight is AM1.5G. The sphere is far smaller than the wavelength, and a value for a range is a mean over photon energy.", "The lowest plasmon is taken as the first energy at which ε₁ rises through zero with an ε₂ under 2, or under 5 if that zero is sharp. The strongest peak of energy loss can lie far higher. Over 8 eV ε₁ often grazes zero, so the plasmon can be many eV wide, and another zero could have counted. Its energy hasn't been tested against measurement."], "structure": {"cell": {"a": 7.29, "b": 4.229, "c": 11.495}, "sites": [["Sr", "2a", 0, 0, 0], ["Sr", "2b", 0.5, 0, 0.0964], ["Rh", "2a", 0, 0, 0.2651], ["Ir", "2b", 0.5, 0, 0.8295], ["Al", "4c", 0.1874, 0, 0.7339], ["Al", "4c", 0.3128, 0, 0.3613]], "relaxed_in": "r²SCAN", "starting_structure": "a calculated one from the Open Quantum Materials Database"}, "values": {"unscreened_plasma_energy_of_free_electrons_eV": 4.18, "least_unscreened_plasma_energy_over_polarisations_eV": 2.13, "polarisation_of_plasmon_and_onset": "along b", "lowest_plasmon_eV": 13.6, "interband_onset_eV": null, "reflectance_percent": {"450 nm": 38, "550 nm": 49, "633 nm": 59, "650 nm": 61}, "permittivity_at_633_nm": {"ε1": -5.7, "ε2": 7.1}, "interband_ε2": {"0.5 eV": 62, "0.75 eV": 38, "1 eV": 27, "1.25 eV": 22, "1.5 eV": 17, "2 eV": 6.6, "3 eV": 6.4, "5 eV": 5.0}, "plasmonic_quality_−ε1/ε2_at_633_nm": 0.8, "colour_CIELAB": {"L*": 76, "a*": 4, "b*": 13, "C*": 13}, "sunlight_absorbed_by_an_opaque_piece_percent": 41, "daylight_through_a_10_nm_film_percent": 49, "width_of_hyperbolic_range_eV": 0.0, "absorption_of_a_small_sphere_in_water_um2_per_um3": {"400 to 700 nm": 30, "700 to 1350 nm": 6.2}, "mean_interband_ε2_from_800_to_2500_nm": 31}, "ground_state": {"method": "r²SCAN", "program": "dft", "energy_above_hull_meV_per_atom": 22, "magnetic_order": "none"}, "notes_on_the_results": {"notes": ["The free electrons' plasma energy is 4.18 eV (4.7 along a, 5.1 along b and 2.1 along c). The plasmon is given for light polarised along b, where the crystal conducts best. That polarisation's ε₁ first rises through zero at 3.31 eV, but with an ε₂ of 5.8 that is too damped to count as a plasmon. The lowest zero that is sharp, or has little loss, is the plasmon at 13.60 eV.", "Up to 8 eV, the mean ε₂ of the transitions between bands has a local peak of 7.8 at 3.6 eV. For light polarised along b, the ε₂ of the transitions between bands is already over 1 at 0.3 eV, the lowest energy that is looked at, so no onset is given. A clear window, in which it stays under 1 just above the plasmon, is looked for only where the plasmon lies under 5 eV.", "At 633 nm, by axis, ε is −8.2 + 7.7i along a, −11 + 5.9i along b and 2.1 + 7.8i along c. Depending on the polarisation, it reflects 66% along a, 77% along b and 34% along c, a contrast of 44 points by the unrounded values.", "The absorption of a small sphere of it in water has no strong, clear peak between 0.5 and 5 eV, but rises to 77 μm² per μm³ by 5 eV. The sphere's plasmon needs ε₁ near −3.5 and a small ε₂.", "From 3.56 eV to 6.94 eV, ε₁ is negative for one polarisation and positive for another, and that is the widest of several such stretches. But to count as hyperbolic it has to be larger in size than ε₂ in both, and no such range is 0.05 eV wide. Within that stretch it comes nearest at 4.80 eV, where ε is −2.5 + 5.3i along a, 1.2 + 5.4i along b and 1.9 + 5.0i along c."]}, "run_times": {"this_property": ["r²SCAN single point with independent-particle optics (8 atoms, 320 k-points, 80-point k-mesh for the optics, 106 bands, k·p interpolation between the k-points): 99 s on 4 vCPUs (AMD EPYC)."]}}